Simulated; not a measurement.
{"formula": "Na3RhH6", "space_group": "Pnma", "property": "electric field gradients and quadrupole couplings", "method": {"name": "r²SCAN", "program": "dft", "known_error": "In our tests on 74 crystals, 83 quadrupole couplings of various elements lay typically 10% from the measured ones, and within 25% four times in five, though small ones can be far off."}, "notes": ["The gradients are for atoms at rest. Vzz is the tensor's principal value of largest size. A coupling is the size of eQVzz/h, for the isotope's tabulated quadrupole moment Q (Stone, IAEA, INDC(NDS)-0833, 2021). A site's number counts its element's sites in the structure's order.", "Our tests had no ²H.", "The remaining notes are on the crystal's structure and ground state.", "The gap in r²SCAN is typically 20 to 30% too narrow, by our tests."], "caution": "Some of these results are doubtful; see the notes after them.", "structure": {"cell": {"a": 9.262, "b": 5.199, "c": 9.531}, "sites": [["Na", "4c", 0.0448, 0.25, 0.1272], ["Na", "4c", 0.2183, 0.25, 0.7505], ["Na", "4c", 0.397, 0.25, 0.0326], ["Rh", "4c", 0.2215, 0.25, 0.3996], ["H", "4c", 0.1263, 0.25, 0.545], ["H", "4c", 0.3118, 0.25, 0.25], ["H", "8d", 0.1093, 0.0308, 0.3372], ["H", "8d", 0.1694, 0.5225, 0.9635]], "relaxed_in": "r²SCAN", "starting_structure": "a calculated one from the Materials Project"}, "values": {"sites": {"Na1": {"Vzz_1e21_V_per_m2": -1.23, "asymmetry": 0.87, "Vzz_axis": "at 49° to the line to its nearest atom, an H", "isotope": "23Na", "quadrupole_coupling_size_MHz": 3.09, "highest_NQR_line_MHz": 1.73}, "Na2": {"Vzz_1e21_V_per_m2": 1.78, "asymmetry": 0.04, "Vzz_axis": "at 84° to the line to its nearest atom, an H", "isotope": "23Na", "quadrupole_coupling_size_MHz": 4.48, "highest_NQR_line_MHz": 2.24}, "Na3": {"Vzz_1e21_V_per_m2": 0.45, "asymmetry": 0.2, "Vzz_axis": "towards a neighbouring H", "isotope": "23Na", "quadrupole_coupling_size_MHz": 1.14, "highest_NQR_line_MHz": 0.572}, "Rh": {"Vzz_1e21_V_per_m2": 1.68, "asymmetry": 0.4}, "H1": {"Vzz_1e21_V_per_m2": 1.14, "asymmetry": 0.19, "isotope": "2H", "quadrupole_coupling_size_MHz": 0.079, "highest_NQR_line_MHz": 0.063}, "H2": {"Vzz_1e21_V_per_m2": 1.23, "asymmetry": 0.02, "isotope": "2H", "quadrupole_coupling_size_MHz": 0.085, "highest_NQR_line_MHz": 0.064}, "H3": {"Vzz_1e21_V_per_m2": 1.02, "asymmetry": 0.05, "isotope": "2H", "quadrupole_coupling_size_MHz": 0.07, "highest_NQR_line_MHz": 0.054}, "H4": {"Vzz_1e21_V_per_m2": 1.09, "asymmetry": 0.06, "isotope": "2H", "quadrupole_coupling_size_MHz": 0.076, "highest_NQR_line_MHz": 0.058}}}, "ground_state": {"method": "r²SCAN", "program": "dft", "energy_above_hull_meV_per_atom": 0, "magnetic_order": "none"}, "notes_on_the_results": {"notes": ["Where the asymmetry is near 1, Vzz's sign and axis say little."]}, "run_times": {"this_property": ["r²SCAN single point with electric field gradients (40 atoms, 90 k-points): 9 s on 16 vCPUs (AMD EPYC)."]}}